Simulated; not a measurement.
{"material": "amorphous Zr₀.₆Ta₀.₄O₂.₂ on Si", "family": "amorphous insulators on silicon, germanium and other cubic channels", "design": {"channel": "Si", "host": "Zr", "guest": "Ta", "share": 0.4, "nitrogen": 0}, "what": "one cell of amorphous Zr₀.₆Ta₀.₄O₂.₂", "formula": "Ta12Zr18O66", "method": "Quenched from the melt with the learned potential PET-MAD, which also gave the vibrations, and relaxed with its cell in r²SCAN (our DFT code). The gap with vibrations is from one snapshot, so its difference from the gap at rest is noisy. A gap is at Γ. It passes over one filled level for every 20 anions, and up to as many empty ones that are spread over fewer than ten atoms. The optical permittivity is from r²SCAN in VASP.", "check_against_measurements": {"summary": "This method failed its check, against internal photoemission from one group on 12 channels and photoemission from seven groups on silicon. Between channels, a change in the insulator's conduction edge over the channel's valence edge was 0.68 eV off (root mean square), where 0.5 was allowed and predicting no change gives 0.70. A change of insulator was 0.69 eV off for electrons, against 0.64, and 0.87 for holes, against 0.92. Without silica, both were about twice as far off as predicting no change. Against internal photoemission, the conduction edges of insulators other than silica lay 0.5 eV too low on silicon, on average, and 0.5 eV too high on germanium. Barriers for holes were 0.7 eV too high on average, and Al₂O₃'s and HfO₂'s on silicon 0.9 to 2.3 eV too high. Nine of the alloy channels weren't compared, SiGe among them. The channel's gap, which the barrier for electrons subtracts, is unchecked, as are the density, the permittivity and the bonds.", "properties": {}}, "caveats": ["By our own rule, a cell is partly crystallised if its cations' strongest Bragg peak is over half a perfect crystal's. Glassy ones have 0.15 to 0.4 of it, and some lie between.", "The hybrid's gaps of these glasses can miss those of real films by about 2 eV either way. Silica's is 9.9 eV against a measured 8.9 (Afanas'ev and Stesmans, 2000)."], "quench_ps": 13.8, "partly_crystallised": false, "density_g_cm3": 6.1, "optical_permittivity_zz": 4.316, "gap_ev": {"r2scan": 4.024, "hse06": 5.127, "dielectric_dependent_pbe0": 5.725, "dielectric_dependent_pbe0_with_vibrations": 5.543}, "cations": {"Ta": {"anions_around": 5.917, "median_bond_angstrom": 1.98}, "Zr": {"anions_around": 6.333, "median_bond_angstrom": 2.121}}, "largest_force_left_ev_angstrom": 0.039, "structure_from_learned_potential": {"lattice_angstrom": [[10.959, 0.0, 0.0], [0.0, 10.959, 0.0], [0.0, 0.0, 10.959]], "sites_fractional": [["Ta", 0.2293, 0.6852, 0.2493], ["O", 0.1163, 0.4864, 0.2921], ["Ta", 0.7399, 0.5538, 0.6065], ["O", 0.9049, 0.6402, 0.2542], ["O", 0.9025, 0.7186, 0.9024], ["O", 0.9864, 0.1831, 0.1997], ["Ta", 0.4369, 0.0799, 0.6112], ["Ta", 0.2759, 0.6977, 0.7198], ["Zr", 0.2235, 0.9098, 0.9647], ["Zr", 0.3396, 0.4252, 0.6368], ["Zr", 0.6574, 0.9658, 0.3867], ["Zr", 0.4362, 0.9043, 0.2179], ["Zr", 0.9644, 0.6743, 0.0707], ["O", 0.0557, 0.0378, 0.531], ["O", 0.1025, 0.6478, 0.733], ["O", 0.5207, 0.4118, 0.6075], ["O", 0.8184, 0.6692, 0.714], ["O", 0.4627, 0.3062, 0.3768], ["Ta", 0.114, 0.4784, 0.8332], ["O", 0.594, 0.5983, 0.2332], ["O", 0.1969, 0.2828, 0.1936], ["O", 0.6603, 0.7947, 0.9215], ["O", 0.3932, 0.9445, 0.0438], ["O", 0.6174, 0.6644, 0.5778], ["O", 0.1169, 0.7094, 0.3841], ["O", 0.5068, 0.2602, 0.8498], ["Zr", 0.5183, 0.643, 0.4242], ["O", 0.7547, 0.3684, 0.5908], ["O", 0.2876, 0.0513, 0.5141], ["Zr", 0.1661, 0.2107, 0.5693], ["O", 0.9596, 0.1533, 0.9738], ["O", 0.9941, 0.7995, 0.5665], ["O", 0.2416, 0.8247, 0.6114], ["O", 0.6361, 0.0664, 0.9697], ["O", 0.5501, 0.9787, 0.5291], ["Zr", 0.1377, 0.1868, 0.0476], ["O", 0.1244, 0.0023, 0.1024], ["O", 0.5189, 0.812, 0.3755], ["O", 0.033, 0.1685, 0.6986], ["O", 0.5824, 0.1943, 0.6094], ["Zr", 0.46, 0.1046, 0.9343], ["O", 0.8752, 0.9292, 0.7281], ["O", 0.1358, 0.755, 0.1191], ["O", 0.6762, 0.327, 0.167], ["Ta", 0.9686, 0.7791, 0.7493], ["O", 0.5455, 0.5706, 0.9757], ["O", 0.0635, 0.2591, 0.4266], ["Ta", 0.0144, 0.3466, 0.2882], ["O", 0.4419, 0.1842, 0.101], ["O", 0.8702, 0.5977, 0.4974], ["Zr", 0.72, 0.6308, 0.8959], ["O", 0.4333, 0.015, 0.7637], ["O", 0.1133, 0.323, 0.9196], ["O", 0.8914, 0.8575, 0.091], ["O", 0.6204, 0.8805, 0.1873], ["O", 0.6685, 0.2035, 0.3668], ["O", 0.2875, 0.5257, 0.7983], ["Zr", 0.6544, 0.3039, 0.764], ["O", 0.2513, 0.0927, 0.9296], ["O", 0.3446, 0.2307, 0.6464], ["O", 0.5096, 0.0628, 0.2898], ["O", 0.0769, 0.5636, 0.9771], ["Zr", 0.9647, 0.9911, 0.195], ["O", 0.0854, 0.8684, 0.8418], ["Zr", 0.7126, 0.9185, 0.042], ["Zr", 0.8203, 0.23, 0.0851], ["O", 0.0028, 0.8997, 0.3419], ["O", 0.3938, 0.7292, 0.1572], ["Ta", 0.9003, 0.0585, 0.6211], ["O", 0.8014, 0.0399, 0.4874], ["O", 0.355, 0.5871, 0.3543], ["Ta", 0.536, 0.2375, 0.2326], ["O", 0.2745, 0.8579, 0.312], ["Ta", 0.6206, 0.3203, 0.4856], ["Ta", 0.9255, 0.7346, 0.409], ["O", 0.8068, 0.1759, 0.7162], ["O", 0.2645, 0.3784, 0.4766], ["Zr", 0.2947, 0.4074, 0.295], ["O", 0.7889, 0.0619, 0.1691], ["O", 0.7778, 0.8164, 0.3932], ["O", 0.9089, 0.3878, 0.1335], ["O", 0.4512, 0.4004, 0.1776], ["O", 0.3195, 0.7809, 0.8595], ["O", 0.2813, 0.5427, 0.1427], ["Zr", 0.7685, 0.4973, 0.2326], ["O", 0.1592, 0.3697, 0.6846], ["O", 0.792, 0.5821, 0.0587], ["O", 0.9504, 0.4446, 0.786], ["Zr", 0.9413, 0.2654, 0.8249], ["Zr", 0.1607, 0.8967, 0.4674], ["Ta", 0.4646, 0.5685, 0.1202], ["O", 0.6807, 0.4928, 0.7715], ["O", 0.653, 0.4894, 0.4187], ["O", 0.7732, 0.2967, 0.914], ["O", 0.8675, 0.3996, 0.3549], ["O", 0.3748, 0.617, 0.5999]]}, "structure_after_r2scan": {"lattice_angstrom": [[11.032, -0.097, 0.167], [-0.097, 10.896, 0.022], [0.167, 0.022, 11.03]], "sites_fractional": [["Ta", 0.2245, 0.6722, 0.2554], ["O", 0.1223, 0.4948, 0.2918], ["Ta", 0.7489, 0.5588, 0.6154], ["O", 0.9024, 0.6412, 0.2569], ["O", 0.902, 0.7225, 0.9073], ["O", 0.9882, 0.1864, 0.2013], ["Ta", 0.4309, 0.0921, 0.615], ["Ta", 0.2688, 0.7067, 0.7197], ["Zr", 0.2283, 0.9115, 0.9695], ["Zr", 0.3244, 0.433, 0.6271], ["Zr", 0.6529, 0.9593, 0.3882], ["Zr", 0.4376, 0.8931, 0.2205], ["Zr", 0.9634, 0.6782, 0.0746], ["O", 0.0533, 0.0462, 0.5088], ["O", 0.0942, 0.6509, 0.7313], ["O", 0.4909, 0.4389, 0.5469], ["O", 0.8182, 0.6731, 0.7235], ["O", 0.4516, 0.2843, 0.3707], ["Ta", 0.1046, 0.4818, 0.8323], ["O", 0.5936, 0.6063, 0.231], ["O", 0.1963, 0.2842, 0.1955], ["O", 0.6641, 0.7932, 0.9265], ["O", 0.3923, 0.9422, 0.0498], ["O", 0.6267, 0.6575, 0.5722], ["O", 0.1131, 0.7082, 0.3941], ["O", 0.5252, 0.2576, 0.8543], ["Zr", 0.5187, 0.6295, 0.4274], ["O", 0.7379, 0.3773, 0.5894], ["O", 0.285, 0.059, 0.5186], ["Zr", 0.1632, 0.2112, 0.5625], ["O", 0.9719, 0.1491, 0.9754], ["O", 0.9822, 0.8174, 0.5682], ["O", 0.2263, 0.8347, 0.617], ["O", 0.6363, 0.0598, 0.9743], ["O", 0.5402, 0.9947, 0.5252], ["Zr", 0.1442, 0.1892, 0.0474], ["O", 0.1263, 0.0034, 0.1057], ["O", 0.5184, 0.8059, 0.383], ["O", 0.0479, 0.1421, 0.7021], ["O", 0.5726, 0.2137, 0.6157], ["Zr", 0.4668, 0.1038, 0.9374], ["O", 0.8767, 0.9352, 0.7418], ["O", 0.136, 0.7456, 0.1291], ["O", 0.6815, 0.3215, 0.1618], ["Ta", 0.97, 0.7869, 0.758], ["O", 0.5478, 0.568, 0.9761], ["O", 0.0527, 0.2677, 0.4293], ["Ta", 0.0159, 0.3519, 0.2894], ["O", 0.4384, 0.185, 0.1008], ["O", 0.8783, 0.5968, 0.5041], ["Zr", 0.7206, 0.6289, 0.9018], ["O", 0.4313, 0.0227, 0.7649], ["O", 0.1188, 0.3262, 0.9185], ["O", 0.8951, 0.8593, 0.0941], ["O", 0.6226, 0.8719, 0.1886], ["O", 0.6636, 0.2066, 0.3667], ["O", 0.2757, 0.5296, 0.7901], ["Zr", 0.6755, 0.2981, 0.7675], ["O", 0.258, 0.0935, 0.933], ["O", 0.3387, 0.2427, 0.6502], ["O", 0.5168, 0.0548, 0.28], ["O", 0.0712, 0.5668, 0.975], ["Zr", 0.9655, 0.9935, 0.1976], ["O", 0.0888, 0.8681, 0.8491], ["Zr", 0.7172, 0.9163, 0.0455], ["Zr", 0.8305, 0.2315, 0.0859], ["O", 0.0049, 0.8959, 0.3384], ["O", 0.3881, 0.7237, 0.1569], ["Ta", 0.9055, 0.0477, 0.6134], ["O", 0.7941, 0.0285, 0.494], ["O", 0.3553, 0.5824, 0.3542], ["Ta", 0.5378, 0.23, 0.2289], ["O", 0.2755, 0.851, 0.3169], ["Ta", 0.6105, 0.3261, 0.4794], ["Ta", 0.9247, 0.737, 0.4099], ["O", 0.8248, 0.1811, 0.6985], ["O", 0.2545, 0.3739, 0.472], ["Zr", 0.301, 0.3996, 0.2929], ["O", 0.7921, 0.0622, 0.1687], ["O", 0.7771, 0.8132, 0.3935], ["O", 0.9147, 0.3909, 0.1344], ["O", 0.4623, 0.4002, 0.1838], ["O", 0.3196, 0.7845, 0.8581], ["O", 0.2876, 0.5318, 0.1448], ["Zr", 0.7678, 0.495, 0.2315], ["O", 0.144, 0.3695, 0.6797], ["O", 0.7932, 0.5816, 0.0609], ["O", 0.9444, 0.436, 0.7895], ["Zr", 0.9595, 0.2512, 0.8193], ["Zr", 0.1586, 0.897, 0.4652], ["Ta", 0.4685, 0.5681, 0.1228], ["O", 0.6792, 0.4883, 0.7763], ["O", 0.6561, 0.4821, 0.3949], ["O", 0.7887, 0.2783, 0.9113], ["O", 0.8695, 0.4039, 0.354], ["O", 0.3691, 0.632, 0.5997]]}, "run_times": ["r²SCAN and HSE06 on the channel's crystal in our DFT code (8 atoms): 26 s on 16 vCPUs (Intel Xeon).", "melt, quench and vibrations of the glass with PET-MAD, 6 runs (96 atoms): 2,016 to 2,925 s each on 4 vCPUs (AMD EPYC).", "r²SCAN relaxation of the glass in our DFT code, 6 runs (96 atoms): 234 to 653 s each on 16 vCPUs (AMD EPYC, Intel Xeon).", "levels of the glass in our DFT code, once with HSE06 and twice with dielectric-dependent PBE0, 6 runs (96 atoms): 194 to 673 s each on 16 vCPUs (AMD EPYC, Intel Xeon).", "melt and quench of the insulator on the channel with PET-MAD, 10 runs (216 atoms): 495 to 1,370 s each on 16 vCPUs (AMD EPYC, Intel Xeon).", "r²SCAN relaxation of the stack in our DFT code, 10 runs (216 atoms): 96 to 228 s each on 16 vCPUs (AMD EPYC, Intel Xeon)."]}